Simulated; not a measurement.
{"formula": "Zn2SiSe4", "space_group": "I-42m", "property": "band gap", "method": {"name": "HSE06, without phonons or spin–orbit coupling, but for the values that name the coupling", "program": "dft", "known_error": "In our tests on 150 semiconductors to which it gave 1 to 4 eV, HSE06 missed the measured gap by 0.3 eV on average, and was up to about 1 eV too narrow in ionic ones."}, "notes": ["Coordinates of k are in the reciprocal axes of the conventional cell."], "structure": {"cell": {"a": 5.719, "c": 10.269}, "sites": [["Zn", "4d", 0, 0.5, 0.25], ["Si", "2a", 0, 0, 0], ["Se", "8i", 0.2429, 0.2429, 0.1135]], "relaxed_in": "r²SCAN", "starting_structure": "a calculated one, made by putting other elements into a structure from the Materials Project or the Crystallography Open Database and relaxing it with the learned potential PET-OMat"}, "values": {"band_gap_eV": 3.12, "gap_type": "indirect", "valence_top_at": "zone-boundary point k = (0.5, 0.5, 0)", "conduction_bottom_at": "Γ", "least_direct_gap_eV": 3.26, "least_direct_gap_at": "Γ", "band_gap_with_spin_orbit_eV": 3.11}, "ground_state": {"method": "r²SCAN", "program": "dft", "energy_above_hull_meV_per_atom": 12, "band_gap_eV": 2.58, "magnetic_order": "none"}, "notes_on_the_results": {"notes": ["The gap with spin–orbit coupling is HSE06's, less the 0.01 eV that the coupling takes from the gap in r²SCAN on this structure."]}, "run_times": {"this_property": ["HSE06 single point with band energies (7 atoms, 75 k-points, bands at 7 k-points): 59 s on 16 vCPUs (Intel Xeon).", "r²SCAN+SOC single point with band energies (7 atoms, 75 k-points, with a search for the band edges over many further k-points): 21 s on 16 vCPUs (AMD EPYC).", "Together these used 21 vCPU-minutes.", "Of these, the runs added for a study of the band edges with spin–orbit coupling (methods run: r²SCAN+SOC) used 5.6 vCPU-minutes.", "A calculation may also rest on runs that weren't added for it."]}}